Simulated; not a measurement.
{"material": "Pm-3m HoTl(100) on I4/mcm Fe₂B(001)", "family": "joints between two conductors", "design": {"substrate": "Fe2B", "film": "HoTl", "fit": 1}, "method": "One abrupt interface between two stoichiometric slabs in vacuum, at 0 K, with the film strained to the substrate. Indices are on the axes of each space group's standard setting. Each crystal was relaxed beforehand in r²SCAN+rVV10 in VASP. The learned potential PET-MAD ranked its faces and endings, and with D3 chose the arrangement, and but for magnetic metals and some other magnets set the film's thinning and inner displacements and each slab's far face, which DFT holds as they are. r²SCAN+rVV10 in our DFT code (PAW, 480 eV, dipole correction) relaxed up to 6 Å on each side of the interface, and the same atoms of each slab alone, for up to three pairs of endings. The values are those of the pair with the highest work of separation less the cost of its two cuts, which is the potential's less what the bare slabs gain in DFT.", "check_against_measurements": {"summary": "The works were compared with published values for 30 pairs. The 6 pairs of solid elements, whose values rest on estimated surface energies, were 0.27 J/m² off (root mean square), but the 24 of a metal on a carbide, nitride or boride, mostly measured as liquid drops and then raised by 28% (the median by which the solid metals' calculated surface energies exceed their liquids' measured surface tensions), were 1.3 J/m² too high on average, and their differences hardly beat predicting none (1.15 against 1.26 J/m²). The work functions of 41 faces, nearly all of elements, were 0.31 eV off, and 0.11 eV too low on average. Works between other compounds, and the distance, are unchecked. About a fifth of the library was added after this comparison: most of its magnets, ordered alloys and semimetals, every crystal of over 24 atoms, and those with Pr, Nd or a noble gas.", "properties": {"work of separation": {"bar": "missed, with an error in a change of 1.18 J/m², against a bar of 0.45 and 1.44 for predicting no change", "least_change_taken_as_resolved": "1.45 J/m²"}, "contact potential": {"bar": "missed, with an error in a change of 0.41 eV, against a bar of 0.30 and 0.82 for predicting no change", "least_change_taken_as_resolved": "0.45 eV"}}}, "known_limit": "Where our DFT code holds a lanthanide's 4f shell in the core, it uses pslibrary's PAW files with an added f projector. That projector was set by agreement with VASP, so a repeat in VASP isn't wholly independent.", "warnings": ["The 4f electrons of Ho are held in the core, as for a trivalent atom, by pslibrary's PAW files with an added f projector that was set by agreement with VASP.", "Nothing tests how far the two crystals would react in time, or whether this interface could be grown. Other faces, endings or oxygen contents can give very different values."], "substrate": {"formula": "Fe2B", "space_group": "I4/mcm", "lattice_lengths_A": [5.081, 5.081, 4.226], "face": "(001)", "cells_in_the_ending": 1, "outer_planes_before_relaxing": "B₂, Fe₄ at 1.1 Å, B₂ at 2.1 Å", "on_the_relaxed_bare_face": "each element's outermost atom lies at a depth of 0.0 Å for B and 0.7 Å for Fe", "bare_work_function_eV": 5.46}, "film": {"formula": "HoTl", "space_group": "Pm-3m", "lattice_lengths_A": [3.731, 3.731, 3.731], "face": "(100)", "cells_in_the_ending": 1, "outer_planes_before_relaxing": "Ho, Tl at 1.9 Å", "on_the_relaxed_bare_face": "each element's outermost atom lies at a depth of 0.0 Å for Ho and 2.0 Å for Tl", "note": "The lattice lengths are the unstrained crystal's, and the bare levels the strained film's.", "bare_work_function_eV": 3.39}, "fit": "2 cells of HoTl(100) on 1 of Fe₂B(001), with [01-1] along [010], in 25.8 Å² and 52 atoms; the film is strained by −3.7% and −3.7% in the plane and +7.9% along its normal", "values": {"work_of_separation_J_per_m2": 4.69, "shortest_distance_across_A": 2.7, "contact_potential_eV": -2.08}, "standard_errors": {}, "definitions": {"work_of_separation_J_per_m2": "The energy to part the interface into two relaxed slabs, with the film still strained.", "shortest_distance_across_A": "The shortest distance between an atom of the substrate and one of the film.", "contact_potential_eV": "The film's work function less the substrate's, on the bare faces that join."}, "search": ["the learned potential PET-MAD, with D3's dispersion, relaxed 48 placings of 6 pairs of endings, and has a work of separation of 5.33 J/m² for this one", "Fe₂B ends, before relaxing and in one cell of its face, in B₂, Fe₄ at 1.1 Å, B₂ at 2.1 Å", "HoTl ends, before relaxing and in one cell of its face, in Ho, Tl at 1.9 Å", "the potential has no spin, and was given Cr in place of Fe and Y in place of Ho", "in the search, ferromagnetic Fe₂B kept its bulk's structure throughout"], "other_endings": ["in the same DFT with Fe₂B ending in B, Fe₄ at 1.1 Å, B₂ at 2.1 Å (the cut goes through a plane of B₂, and leaves it partly filled, with B), which ranks 1.09 J/m² behind: contact potential −1.90 eV and work of separation 3.98 J/m², with a bare work function of 5.28 eV for Fe₂B and Ho–Fe nearest across (its joined cell's furthest atom, of B, moved 0.17 Å)"], "bonding": "shortest distance across 2.70 Å (Ho–Fe, the film's atom first); contacts within 1.17 times their covalent radii and 0.7 Å of both atoms' shortest: Ho–Fe 31.0 per nm² at 2.70–3.29 Å, Ho–B 31.0 per nm² at 2.89 Å", "structure": {"cell_A": [[5.081, 0.0, 0.0], [0.0, 5.081, 0.0], [0.0, 0.0, 40.32]], "symbols": "Fe Fe Fe Fe B B Fe Fe Fe Fe B B Fe Fe Fe Fe B B Fe Fe Fe Fe B B Fe Fe Fe Fe B B Fe Fe Fe Fe B B Tl Ho Tl Ho Tl Ho Tl Ho Tl Ho Tl Ho Tl Ho Tl Ho", "substrate_atoms": 36, "positions_from_the_learned_potential_A": [[1.69, 0.85, 6.5], [3.39, 4.23, 6.5], [4.23, 1.69, 6.5], [0.85, 3.39, 6.5], [0.0, 0.0, 7.56], [2.54, 2.54, 7.56], [4.23, 3.39, 8.62], [0.85, 1.69, 8.62], [1.69, 4.23, 8.62], [3.39, 0.85, 8.62], [2.54, 2.54, 9.67], [0.0, 0.0, 9.67], [1.69, 0.85, 10.73], [3.39, 4.23, 10.73], [4.23, 1.69, 10.73], [0.85, 3.39, 10.73], [0.0, 5.08, 11.79], [2.54, 2.54, 11.79], [4.23, 3.39, 12.84], [0.85, 1.69, 12.84], [1.69, 4.23, 12.84], [3.39, 0.85, 12.84], [2.54, 2.54, 13.9], [0.0, 5.08, 13.9], [1.69, 0.85, 14.96], [3.39, 4.23, 14.96], [4.23, 1.69, 14.96], [0.85, 3.39, 14.96], [0.0, 5.08, 16.01], [2.54, 2.54, 16.01], [4.23, 3.39, 17.07], [0.85, 1.69, 17.07], [1.69, 4.23, 17.07], [3.39, 0.85, 17.07], [2.54, 2.54, 18.12], [0.0, 5.08, 18.12], [0.0, 5.08, 33.82], [5.08, 2.54, 31.93], [0.0, 0.01, 29.93], [5.08, 2.54, 27.87], [5.08, 0.0, 25.85], [5.08, 2.54, 23.74], [5.08, 5.08, 21.7], [5.08, 2.53, 19.55], [2.54, 2.54, 33.82], [2.54, 0.0, 31.93], [2.54, 2.55, 29.93], [2.54, 0.0, 27.87], [2.54, 2.54, 25.85], [2.54, 5.08, 23.74], [2.53, 2.54, 21.7], [2.54, 5.08, 19.55]], "relaxed_positions_A": [[1.69, 0.85, 6.5], [3.39, 4.23, 6.5], [4.23, 1.69, 6.5], [0.85, 3.39, 6.5], [0.0, 0.0, 7.56], [2.54, 2.54, 7.56], [4.23, 3.39, 8.62], [0.85, 1.69, 8.62], [1.69, 4.23, 8.62], [3.39, 0.85, 8.62], [2.54, 2.54, 9.67], [0.0, 0.0, 9.67], [1.69, 0.85, 10.73], [3.39, 4.23, 10.73], [4.23, 1.69, 10.73], [0.85, 3.39, 10.73], [0.0, 5.08, 11.79], [2.54, 2.54, 11.79], [4.23, 3.39, 12.84], [0.85, 1.69, 12.84], [1.69, 4.23, 12.84], [3.39, 0.85, 12.84], [2.54, 2.54, 13.9], [0.0, 5.08, 13.9], [1.7, 0.84, 14.97], [3.38, 4.24, 14.97], [4.24, 1.7, 14.97], [0.84, 3.38, 14.97], [0.0, 5.08, 16.03], [2.54, 2.54, 16.03], [4.16, 3.46, 17.1], [0.92, 1.62, 17.1], [1.62, 4.16, 17.1], [3.46, 0.92, 17.1], [2.54, 2.54, 18.09], [-0.0, 5.08, 18.09], [0.0, 5.08, 33.55], [5.08, 2.54, 31.66], [0.0, 0.0, 29.66], [5.08, 2.54, 27.6], [5.08, -0.0, 25.58], [5.08, 2.54, 23.56], [5.08, 5.08, 21.56], [5.08, 2.54, 19.47], [2.54, 2.54, 33.55], [2.54, -0.0, 31.66], [2.54, 2.54, 29.66], [2.54, -0.0, 27.6], [2.54, 2.54, 25.58], [2.54, 5.08, 23.56], [2.54, 2.54, 21.56], [2.54, 5.08, 19.47]], "largest_force_eV_per_A": 0.046}, "run_times": ["structure search with the learned potential PET-MAD and D3 (52 atoms): 106 s on 16 vCPUs (AMD EPYC).", "r²SCAN+rVV10 relaxation of a slab in our DFT code (52 atoms): 1,127 s on 16 vCPUs (Intel Xeon).", "r²SCAN+rVV10 single point of a slab in our DFT code, 5 runs (16 to 52 atoms): 11 to 382 s each on 16 vCPUs (AMD EPYC).", "r²SCAN+rVV10 relaxation of a slab in our DFT code, 4 runs (16 to 52 atoms): 43 to 687 s each on 16 vCPUs (AMD EPYC, Intel Xeon)."]}